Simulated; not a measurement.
{"formula": "ZrNbCu2Sn4", "space_group": "P4mm", "property": "orbital make-up of the electronic states", "method": {"name": "r²SCAN, with Löwdin's projections of the states", "program": "our DFT code", "known_error": "In our tests on 61 crystals, our DFT code and VASP agreed within 0.05 eV on a centre and 1 point on a share nine times in ten, but another choice of orbitals often changes a share by 10 to 60% of itself, and typically moves a centre by 0.1 eV, or by 0.3 for an early metal's d and 0.7 for a metal's p."}, "notes": ["Our DFT code projects the states on free atoms' orbitals, made orthogonal by Löwdin's method, and our own script averages over energy, so counts and shares are approximate.", "A shell's centre is the mean energy of the middle 80% of its filled states, over all its element's atoms, and its marks are the means around their 10% and 90% points. Its count includes its share of the bonds, so a formally empty shell has one too.", "Energies are from the Fermi level, and states are counted down to −12 eV, or −17 for Zr 4d, Nb 4d, Sn 5s and Sn 5p. A shell may have gaps between its marks, so its centre is a mean and needn't be a level. Weight in a distant band can pull a mark far out, and the centre too.", "Densities of states are of both spins, and are converged to about 5%, except beside narrow peaks and in dips. Those at the Fermi level are averaged over about 0.1 eV, so beside a steep edge they take in its tail.", "The rest of the states lies in shells that aren't named, such as most elements' outer s, or in no orbital, as between the atoms. Most metals' empty p shells aren't projected on, so their neighbours' counts and shares take in part of that weight.", "These states are calculated without spin–orbit coupling, which would split Sn 5p.", "The remaining notes are on the crystal's structure and ground state.", "r²SCAN puts grey tin, the reference for Sn, about 0.1 eV per atom too far below white tin, the metal (against the real difference in Mehl et al., arXiv:2010.07168). So a metal's formation energy can be about 0.1 eV too high for each Sn atom, as our fit to measured intermetallics also finds, with a wide scatter. That changes its energy above the hull only where elemental Sn is a competing phase."], "values": {"filled_shells": {"Zr 4d": {"electrons_per_atom": 3.3, "centre_eV": -2.07, "lower_mark_eV": -6.1, "upper_mark_eV": -0.4}, "Nb 4d": {"electrons_per_atom": 4.5, "centre_eV": -2.14, "lower_mark_eV": -5.8, "upper_mark_eV": -0.5}, "Cu 3d": {"electrons_per_atom": 9.7, "centre_eV": -3.34, "lower_mark_eV": -4.2, "upper_mark_eV": -2.3}, "Sn 5s": {"electrons_per_atom": 1.3, "centre_eV": -7.95, "lower_mark_eV": -10.4, "upper_mark_eV": -3.4}, "Sn 5p": {"electrons_per_atom": 2.8, "centre_eV": -3.44, "lower_mark_eV": -7.4, "upper_mark_eV": -1.1}}, "states_at_the_fermi_level_per_eV_per_atom": 0.24, "mean_states_per_eV_per_atom_in_ranges_from_the_fermi_level": {"−1.5 to 0 eV": 0.48, "−0.3 to 0 eV": 0.28, "0 to 0.3 eV": 0.27, "0 to 1.5 eV": 0.43}, "shares_at_the_fermi_level_percent": {"Nb 4d": 36, "Zr 4d": 28, "Sn 5p": 23, "Cu 3d": 5, "Sn 5s": 2, "the rest": 6}, "states_at_the_fermi_level_per_eV_per_atom_of_its_element": {"Zr 4d": 0.55, "Nb 4d": 0.69, "Cu 3d": 0.049, "Sn 5s": 0.008, "Sn 5p": 0.11}}, "structure": {"cell": {"a": 4.088, "c": 9.271}, "sites": [["Zr", "1a", 0, 0, 0], ["Nb", "1b", 0.5, 0.5, 0.4866], ["Cu", "2c", 0.5, 0, 0.7404], ["Sn", "1a", 0, 0, 0.5664], ["Sn", "1b", 0.5, 0.5, 0.9156], ["Sn", "2c", 0.5, 0, 0.2501]], "relaxed_in": "r²SCAN", "starting_structure": "a calculated one from the Open Quantum Materials Database"}, "ground_state": {"method": "r²SCAN", "program": "our DFT code", "energy_above_hull_meV_per_atom": 46, "magnetic_order": "none"}, "notes_on_the_results": {"notes": ["Within 1.5 eV of the Fermi level the density of states, per eV and atom and averaged over about 0.1 eV, is highest (1.06) at +1.15 eV. It stays above half of that from +0.93 to +1.28 eV. Within 1.5 eV of the Fermi level it is lowest (0.24) at the Fermi level."]}, "run_times": {"this_property": ["Our DFT code, r²SCAN single point with density of states (8 atoms, 324 k-points, 1,792-point k-mesh for the density of states): 24 s on 16 vCPUs (AMD EPYC)."]}}